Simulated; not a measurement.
{"material": "A free film of tetragonal (P4₂/nmc) ZrO2 with (110) faces, 4 layers of cations thick, with its lattice free, bare", "series": ["A free film of tetragonal (P4₂/nmc) ZrO2 with (110) faces, 4 layers of cations thick, bare. What changes is the strain.", "A free film of tetragonal (P4₂/nmc) ZrO2 with (110) faces, with its lattice free, bare. What changes is the thickness.", "A free film of a compound in the phase tetragonal (P4₂/nmc) with (110) faces, 4 layers of cations thick, with its lattice free, bare. What changes is the compound.", "A free film of ZrO2 with faces that come from the fluorite cube's {100}, 4 layers of cations thick, with its lattice free, bare. What changes is the phase and its face."], "method": "Plane-wave PAW DFT in VASP 6.6.1, with static nuclei and a 600 eV cutoff, on a neutral periodic film of Zr8O16 with 14 Å of vacuum and a dipole correction. It was cut from the crystal's r²SCAN+rVV10 structure (indexed on a cell of 3.595, 3.595 and 5.204 Å at 90.0°, 90.0° and 90.0°), with a face of 5.084 × 5.204 Å at 90.0°. Energies are on a 2×2 k-mesh that is shifted off Γ. Levels are on a 2×2 one with Γ, which can miss a band's edge, and so are HSE06's energies, as differences from r²SCAN+rVV10's. One-shot HSE06 is HSE06's energy and levels on r²SCAN+rVV10's orbitals, without self-consistency. There is no vibrational energy, substrate or electrode. It began as the film that was found at that lattice with the help of the learned potential PET-MAD, whose search is in its own record, and r²SCAN+rVV10 then relaxed its atoms and its face's cell, with steps from PET-MAD. Areas are those before that, and its bonds are compared with the crystal's with that strain undone. It was held to the symmetry that it was cut with. The other functionals' values are single points on that structure and on its crystal's. By our own marks, a film keeps its phase if at most a twentieth of its middle layers' bonds break, as few are new, and as vectors they lie within 0.3 Å of the crystal's on average, and keep 40% of the differences between their lengths. A bond that moves by over 1.2 Å counts as broken.", "known_errors": ["r²SCAN+rVV10's bare surface energies, as means over Wulff shapes, against 17 measured on oxides, nearly all by calorimetry on powders: 28% off on average (our mark is 25%), and 7 are too large in size; the changes between them are 79% off (mark 50%), and 37 of 49 go the right way. This missed our marks. The measurements disagree too: monoclinic ZrO2 has 3.45 J/m² by its heat of solution (Radha et al., 2009), and 1.93 by that of adsorbing water (Drazin and Castro, 2015).", "r²SCAN+rVV10's shifts of the outer atoms, against 18 from diffraction on TiO2, Al2O3, MgO and ZnO: 64% off on average (our mark is 40%), and 12 are too large in size; 16 of 18 have the right sign. This missed our marks.", "The crystals' ionisation energies in HSE06, one-shot or self-consistent, against 9 from photoemission on oxides and GaN: 7% off on average (our mark is 10%), and 3 are too large in size; the changes between them are 71% off (mark 50%), and 24 of 27 go the right way. This missed our marks.", "A search with twice the effort, from another seed, found a lower form, by over 0.02 J/m², in 0 of 40 bare films that keep their phase. The largest gain was 0.00 J/m², or 0% of their mean surface energy.", "The records give the forms so found, but a film with no such start may have missed as much.", "In PBEsol, Quantum ESPRESSO's energies for each area differ from VASP's by 1.1% on average, in 82 of our bare films.", "On average over the 319 of our bare ZrO2 films that had both, one-shot HSE06 differs from self-consistent HSE06 by 0.2% in the energy for each area, +0.05 eV (+0.6%) in the ionisation energy and +0.12 eV (+2.4%) in the gap."], "doubts": ["Some of these results are doubtful; see the notes after them."], "thickness_at_the_crystal's_density_nm": 1.02, "energies": {"about": "The film's energy over that of its crystal, for the area of its two faces, so it's their mean.", "surface_energy_J_per_m2": {"r²SCAN+rVV10": 2.271, "r²SCAN": 2.038, "PBEsol": 1.926, "LDA": 2.172, "one-shot HSE06": 1.914, "HSE06": 1.912, "spread_as_percent_of_the_main_value": 16}, "the_compound's_usual_phase": "monoclinic (P2₁/c)", "the_film's_energy_over_that_phase's_crystal_meV_per_cation": {"r²SCAN+rVV10": 998.3, "r²SCAN": 921.0, "PBEsol": 873.7, "LDA": 951.1, "one-shot HSE06": 886.6, "HSE06": 884.7}, "its_own_crystal's_part_of_that_meV_per_cation": {"r²SCAN+rVV10": 60.9, "r²SCAN": 79.8, "PBEsol": 78.7, "LDA": 54.7, "one-shot HSE06": 96.6, "HSE06": 95.3}}, "r²SCAN+rVV10_stress": {"principal_strains_percent": [-1.49, -2.51], "energy_gained_by_freeing_the_lattice_meV_per_cation": 34.4}, "levels_eV": {"the_top's_vacuum_over_the_bottom's": {"r²SCAN+rVV10": 0.0, "r²SCAN": 0.0, "PBEsol": 0.0, "LDA": 0.0, "HSE06": 0.0}, "about_the_edges": "Against the vacuum beside each face. The film's own edges are its last filled and first empty levels, wherever in the film they lie. The crystal's edges are those of the bulk, placed by the mean potential at the middle layers' cations, so they leave out surface states and confinement.", "the_film's_own_edges": {"r²SCAN+rVV10": {"top": {"ionisation_energy": 7.59, "electron_affinity": 4.08}, "bottom": {"ionisation_energy": 7.59, "electron_affinity": 4.08}, "gap": 3.51}, "one-shot HSE06": {"top": {"ionisation_energy": 8.32, "electron_affinity": 3.63}, "bottom": {"ionisation_energy": 8.32, "electron_affinity": 3.63}, "gap": 4.69}, "HSE06": {"top": {"ionisation_energy": 8.32, "electron_affinity": 3.72}, "bottom": {"ionisation_energy": 8.32, "electron_affinity": 3.72}, "gap": 4.6}}, "the_crystal's_edges": {"r²SCAN+rVV10": {"top": {"ionisation_energy": 8.26, "electron_affinity": 3.69}, "bottom": {"ionisation_energy": 8.26, "electron_affinity": 3.69}, "gap": 4.58}, "one-shot HSE06": {"top": {"ionisation_energy": 8.99, "electron_affinity": 3.19}, "bottom": {"ionisation_energy": 8.99, "electron_affinity": 3.19}, "gap": 5.79}, "HSE06": {"top": {"ionisation_energy": 9.02, "electron_affinity": 3.32}, "bottom": {"ionisation_energy": 9.02, "electron_affinity": 3.32}, "gap": 5.7}}}, "r²SCAN+rVV10_structure": {"about": "Coordinations are Hoppe's effective ones, with their weighted bond lengths. An anion's charge is Bader's, with its hydrogens'. A face's anions are those down to 1.2 Å under its outer layer of cations.", "space_group_within_0.05_A": "P222_1", "its_cut_leaves_two_like_faces": true, "the_crystal": {"coordination": 6.7, "bond_A": 2.156, "bader_charge_e": 2.69, "anions": ["8 O on 4 cations at 2.23 Å, -1.34 e"]}, "layers_of_cations_from_the_top": {"coordination": [5.1, 6.6, 6.6, 5.1], "bond_A": [2.079, 2.151, 2.151, 2.079], "bader_charge_e": [2.6, 2.67, 2.67, 2.6]}, "spacings_between_them_A": [2.627, 2.591, 2.627], "their_changes_from_the_crystal's_percent": [3.4, 1.9, 3.4], "each_face's_anions_and_any_foreign_ones_inside": {"top": ["2 O on 2 cations at 2.04 Å, -1.27 e", "2 O on 4 cations at 2.23 Å, -1.34 e"], "bottom": ["2 O on 2 cations at 2.04 Å, -1.27 e", "2 O on 4 cations at 2.23 Å, -1.34 e"]}, "cell_A": [[5.008, 0.0, 0.0], [0.0, 5.073, 0.0], [0.0, 0.0, 23.8]], "fractional_positions": {"O": "0.7522 0.7464 0.7062; 0.2478 0.2536 0.7062; 0.2579 0.7814 0.6214; 0.7421 0.2186 0.6214; 0.2592 0.2899 0.5995; 0.7408 0.7101 0.5995; 0.7500 0.2882 0.5000; 0.7500 0.8055 0.5000; 0.2500 0.1945 0.5000; 0.2500 0.7118 0.5000; 0.2408 0.2899 0.4005; 0.7592 0.7101 0.4005; 0.2421 0.7814 0.3786; 0.7579 0.2186 0.3786; 0.7478 0.7464 0.2938; 0.2522 0.2536 0.2938", "Zr": "0.0000 0.0000 0.6672; 0.5000 0.5000 0.6624; 0.5000 0.0000 0.5570; 0.0000 0.5000 0.5518; 0.5000 0.5000 0.4482; 0.0000 0.0000 0.4430; 0.0000 0.5000 0.3376; 0.5000 0.0000 0.3328"}}, "notes_on_the_results": {"doubts": ["It isn't the lowest form, as even at the crystal's own lattice a film that we count as having left this phase lies 0.64 J/m² lower in r²SCAN+rVV10."]}, "run_times": ["a crystal's r²SCAN+rVV10 relaxation in VASP, with steps from PET-MAD, 10 runs (12 to 24 atoms): 274 to 1,537 s each on 16 vCPUs (AMD EPYC, Intel Xeon).", "a search of the faces with the learned potential PET-MAD, 2 runs (24 atoms): 225 to 468 s each on 16 vCPUs (AMD EPYC, Intel Xeon).", "a film's r²SCAN+rVV10 relaxation in VASP, with steps from PET-MAD, 9 runs (24 atoms): 284 to 2,166 s each on 16 vCPUs (AMD EPYC).", "relaxations with the learned potential PET-MAD, 2 runs (24 atoms): 44 to 58 s each on 8 vCPUs (AMD EPYC, Intel Xeon).", "a film's single points in VASP, in r²SCAN+rVV10, r²SCAN, PBEsol and the LDA, with Bader's charges by critic2 (24 atoms): 276 s on 16 vCPUs (AMD EPYC).", "a film's one-shot HSE06 single point in VASP, after one in r²SCAN+rVV10 (24 atoms): 149 s on 16 vCPUs (AMD EPYC).", "a film's HSE06 single point in VASP, after one in r²SCAN+rVV10 (24 atoms): 1,209 s on 16 vCPUs (AMD EPYC).", "a crystal's single points in VASP, in r²SCAN+rVV10, r²SCAN, PBEsol and the LDA, with Bader's charges by critic2 (12 atoms): 221 s on 8 vCPUs (AMD EPYC).", "a crystal's one-shot HSE06 single point in VASP, after one in r²SCAN+rVV10, 3 runs (12 atoms): 158 to 197 s each on 8 vCPUs (AMD EPYC).", "a crystal's HSE06 single point in VASP, after one in r²SCAN+rVV10 (12 atoms): 736 s on 16 vCPUs (AMD EPYC).", "a crystal's single points in VASP, in r²SCAN+rVV10, r²SCAN, PBEsol and the LDA, with Bader's charges by critic2, 2 runs (12 atoms): 155 to 179 s each on 16 vCPUs (AMD EPYC).", "a crystal's HSE06 single point in VASP, after one in r²SCAN+rVV10, 2 runs (12 atoms): 952 to 1,148 s each on 32 vCPUs (AMD EPYC).", "a crystal's r²SCAN+rVV10 relaxation in VASP, with steps from PET-MAD, 2 runs (12 atoms): 330 to 446 s each on 8 vCPUs (Intel Xeon)."]}